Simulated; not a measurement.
{"formula": "Ba(BrO3)2·H2O", "space_group": "C2/c", "property": "relaxed structure and formation energy", "method": {"name": "r²SCAN", "program": "dft", "known_error": "On oxides and halides in our tests, it missed measured formation enthalpies by 0.07 eV per atom and volumes by 1% on average. Its competing phases and elements may have used any of our builds. Put on one zero, their energies agreed within 0.13 meV per atom in nine of ten, but about one magnetic run in fifty ended in another state."}, "notes": ["The hull is built from a list of measured and predicted phases of these elements, in the same method. Most of those were relaxed by a learned potential and then loosely by DFT, which in a few left the potential's cell as it was.", "A label such as O1 counts that element's sites, in the structure's order.", "The formation energy is relative to bcc Ba, H₂ molecules, solid Br₂ and O₂ molecules.", "Our list of phases has no other structure of this formula, so none was compared.", "The gap in r²SCAN is typically 20 to 30% too narrow, by our tests."], "structure": {"cell": {"a": 12.872, "b": 7.937, "c": 9.061, "beta": 131.64}, "sites": [["Ba", "4e", 0, 0.1404, 0.25], ["H", "8f", 0.0373, 0.2703, 0.8631], ["Br", "8f", 0.1909, 0.4716, 0.6916], ["O", "4e", 0, 0.8003, 0.25], ["O", "8f", 0.1011, 0.3485, 0.105], ["O", "8f", 0.1459, 0.0313, 0.6319], ["O", "8f", 0.189, 0.408, 0.5148]], "relaxed_in": "r²SCAN", "before_relaxation": {"source": "a measured one from the Crystallography Open Database", "space_group": "C2/c", "cell": {"a": 12.847, "b": 7.895, "c": 9.07, "beta": 131.55}, "sites": [["Ba", "4e", 0, 0.1419, 0.25], ["H", "8f", 0.035, 0.239, 0.836], ["Br", "8f", 0.1926, 0.473, 0.6936], ["O", "4e", 0, 0.7997, 0.25], ["O", "8f", 0.103, 0.348, 0.1096], ["O", "8f", 0.1446, 0.0319, 0.6317], ["O", "8f", 0.1897, 0.4099, 0.5167]]}}, "values": {"formation_energy_eV_per_atom": -0.826, "energy_above_hull_meV_per_atom": 98, "cohesive_energy_eV_per_atom": 3.26, "band_gap_eV": 4.82, "gap_is_direct": false, "least_direct_gap_eV": 4.91, "density_g_per_cm3": 3.95, "volume_Å3_per_atom": 14.41, "magnetic_order": "none", "dimensions_of_bonding": 3, "is_polar": false, "nearest_neighbours_Å": {"H–O": 0.97, "Br–O": 1.65, "Ba–O": 2.7}, "neighbours": {"Ba": "11 O at 2.70 to 3.06 Å", "H": "1 O at 0.97 Å, facing 1 O at 1.86 Å (O–H···O 163°)", "Br": "3 O (1 at 1.65, 1 at 1.66 and 1 at 1.67 Å) [BrO₃ trigonal pyramid]", "O1": "2 H at 0.97 Å (109° apart) and 1 Ba at 2.70 Å", "O2": "1 Br at 1.67 Å and 1 Ba at 2.90 Å", "O3 and O4": "1 Br at 1.65 to 1.66 Å and 2 Ba at 2.76 to 3.06 Å"}, "lowest_mixture_of_other_formulas": [{"formula": "O2", "space_group": "C2/m", "share_of_atoms": 0.5, "formation_energy_eV_per_atom": -0.028, "structure_is_from": "the Materials Project"}, {"formula": "BaBr2·H2O", "space_group": "Pnma", "share_of_atoms": 0.5, "formation_energy_eV_per_atom": -1.819, "structure_is_by_analogy": true}], "energy_above_that_mixture_meV_per_atom": 98}, "measured": ["Measured at an unlisted temperature: a = 12.847 Å, b = 7.895 Å, c = 9.070 Å and β = 131.55° (Templeton and Templeton, Acta Crystallographica C 45, 672, 1989; COD 2020356). The relaxed volume is 0.5% larger. In the measured cell, the relaxed fractional coordinates put every atom but H within 0.04 Å of its measured place, and every H within 0.34 Å. A measured place of H is often rough, above all where it was found with X-rays, which hardly see H and put it too near the atom that it is bonded to.", "Measured: density 3.99 g/cm³ (printed as specific gravity).", "Measured: density 3.95 g/cm³.", "Measured: formation enthalpy -252.1 kcal/mol for Ba(BrO3)2(H2O), or -0.911 eV/atom (298 K).", "Measured: formation enthalpy -252.1 kcal/mol for Ba(BrO3)2(H2O) (298 K).", "Measured: formation enthalpy -1050 kJ/mol for BaH2Br2O7 (compiled standard thermodynamic table)."], "notes_on_the_results": {"notes": ["DFT reaches this structure both by itself and after a learned potential has taken the relaxation's first steps. No distortion of lower symmetry was looked for, except any that an order of spins or orbitals brings, so the crystal may be unstable against one.", "Through its 11 O, Ba shares edges with 4 Ba and 2 Br, and corners with 6 Br. Through its 3 O, Br shares an edge with 1 Ba, and corners with 3 Ba.", "The relaxed crystal is itself among the listed phases, one from the Materials Project, and the Materials Project or the COD lists a sample in its space group.", "No moments survive from a start with parallel spins.", "The band gap is indirect, from the zone-boundary point k = (1, 0, 0) to the zone-boundary point k = (0.5, 0.5, 0). The least direct gap lies at a point near k = (0.69, 0.21, −0.09). Here k is in the reciprocal axes of the conventional cell."]}, "run_times": {"relaxation_and_ground_state": ["The learned potential PET-MAD, first guess at the structure, which DFT may not use (24 atoms): 16 s on 4 vCPUs (AMD EPYC).", "r²SCAN single point, 2 runs (24 atoms, 3×3×3 k-mesh, spin-polarised): 16 to 24 s each on 4 vCPUs (AMD EPYC).", "r²SCAN single point (24 atoms, 108 k-points): 10 s on 16 vCPUs (AMD EPYC).", "r²SCAN relaxation, 2 runs (24 atoms): 10 s (3×3×3 k-mesh, 7 steps) and 14 s (24 k-points, 9 steps) on 16 vCPUs (AMD EPYC).", "r²SCAN single point with band energies, 2 runs (24 atoms, 3×3×3 k-mesh): 8 s (bands at 18 k-points) and 12 s (bands at 69 k-points) on 16 vCPUs (AMD EPYC).", "Together these used 18 vCPU-minutes."]}}